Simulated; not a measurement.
{"formula": "Sr2Pd3PtSb4", "space_group": "P-4m2", "property": "optical response and colour of a metal", "method": {"name": "r²SCAN", "program": "dft", "known_error": "In our tests on 21 metals, its reflectance near 633 nm missed the measured one by 4 percentage points in the median, but by 19 to 28 in copper, TiN and AuAl₂, and in an earlier test by 38 in VN."}, "notes": ["The spectrum is that of independent particles, without local fields or spin–orbit coupling. The free electrons' damping isn't calculated, but taken as 0.1 eV. The transitions between bands are smeared by 0.1 eV, and their lifetimes, which would smooth peaks and dips, are left out.", "A reflectance is a flat surface's at normal incidence, and the colour is that of its mirror reflection in daylight. They and ε are means over polarisations. The film is free-standing and has that mean ε, and the sunlight is AM1.5G. The sphere is far smaller than the wavelength, and a value for a range is a mean over photon energy. The dip is the lowest clear local minimum from 390 to 750 nm, and its place is only rough.", "The lowest plasmon is taken as the first energy at which ε₁ rises through zero with an ε₂ under 2, or under 5 if that zero is sharp. The strongest peak of energy loss can lie far higher. Over 8 eV ε₁ often grazes zero, so the plasmon can be many eV wide, and another zero could have counted. Its energy hasn't been tested against measurement."], "structure": {"cell": {"a": 4.679, "c": 10.711}, "sites": [["Sr", "2g", 0, 0.5, 0.2408], ["Pd", "1a", 0, 0, 0], ["Pd", "2g", 0, 0.5, 0.6282], ["Pt", "1b", 0.5, 0.5, 0], ["Sb", "1c", 0.5, 0.5, 0.5], ["Sb", "1d", 0, 0, 0.5], ["Sb", "2g", 0, 0.5, 0.8746]], "relaxed_in": "r²SCAN", "starting_structure": "a calculated one from the Alexandria database"}, "values": {"unscreened_plasma_energy_of_free_electrons_eV": 4.04, "least_unscreened_plasma_energy_over_polarisations_eV": 2.26, "polarisation_of_plasmon_and_onset": "across c", "lowest_plasmon_eV": 13.45, "interband_onset_eV": null, "reflectance_percent": {"450 nm": 32, "550 nm": 45, "633 nm": 58, "650 nm": 59}, "permittivity_at_633_nm": {"ε1": -5.6, "ε2": 8.2}, "dip_in_reflectance": {"wavelength_nm": 420, "reflectance_percent": 30}, "interband_ε2": {"0.5 eV": 91, "0.75 eV": 46, "1 eV": 30, "1.25 eV": 21, "1.5 eV": 14, "2 eV": 7.8, "3 eV": 6.6, "5 eV": 7.6}, "plasmonic_quality_−ε1/ε2_at_633_nm": 0.68, "colour_CIELAB": {"L*": 74, "a*": 9, "b*": 18, "C*": 20}, "sunlight_absorbed_by_an_opaque_piece_percent": 40, "daylight_through_a_10_nm_film_percent": 52, "width_of_hyperbolic_range_eV": 0.0, "absorption_of_a_small_sphere_in_water_um2_per_um3": {"400 to 700 nm": 29, "700 to 1350 nm": 6.1}, "mean_interband_ε2_from_800_to_2500_nm": 37}, "ground_state": {"method": "r²SCAN", "program": "dft", "energy_above_hull_meV_per_atom": 12, "magnetic_order": "none"}, "notes_on_the_results": {"notes": ["The free electrons' plasma energy is 4.04 eV (4.7 across c and 2.3 along c). The plasmon is given for light polarised across c, where the crystal conducts best. That polarisation's ε₁ first rises through zero at 2.38 eV, but with an ε₂ of 5.9 that is too damped to count as a plasmon. The lowest zero that is sharp, or has little loss, is the plasmon at 13.45 eV.", "Up to 8 eV, the mean ε₂ of the transitions between bands has a local peak of 8.0 at 3.4 eV. For light polarised across c, the ε₂ of the transitions between bands is already over 1 at 0.3 eV, the lowest energy that is looked at, so no onset is given. A clear window, in which it stays under 1 just above the plasmon, is looked for only where the plasmon lies under 5 eV.", "At 633 nm, depending on the polarisation, it reflects 58% across c and 56% along c, a contrast of 3 points by the unrounded values.", "Between 0.5 and 5 eV, a small sphere of it in water absorbs with its most prominent peak at 2.27 eV, where its cross-section for each volume is 40 μm² per μm³ and ε is −3.2 + 5.8i for the polarisation that absorbs most. By 5 eV that cross-section has risen further, to 54. The sphere's plasmon needs ε₁ near −3.5 and a small ε₂.", "From 6.46 eV to 7.44 eV, ε₁ is negative for one polarisation and positive for another, and that is the widest of several such stretches. But to count as hyperbolic it has to be larger in size than ε₂ in both, and no such range is 0.05 eV wide. Within that stretch it comes nearest at 7.27 eV, where ε is −1.3 + 5.5i across c and 1.3 + 5.7i along c."]}, "run_times": {"this_property": ["r²SCAN single point with independent-particle optics (10 atoms, 256 k-points, 128-point k-mesh for the optics, 174 bands, k·p interpolation between the k-points): 2.3 min on 4 vCPUs (AMD EPYC)."]}}